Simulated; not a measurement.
{"formula": "Mg2TeSe", "space_group": "R-3m", "property": "elastic stiffness", "method": {"name": "r²SCAN, from the stresses under strains of about 1% with the atoms relaxed, at 0 K", "program": "dft", "known_error": "In our tests of r²SCAN on semiconductors and insulators without moments, the bulk modulus was typically 6% from the measured one (167 crystals), and the shear modulus 4%, mostly too high (57)."}, "notes": ["The constants are the independent ones, in Voigt's notation, with x along a and y in the plane of a and b.", "The first three moduli are a polycrystal's, as Hill's means of Reuss's and Voigt's bounds, and they give the sound speeds and the Debye temperature. The hydrostatic bulk modulus is a single crystal's, in the limit of zero pressure. The minimum conductivity is Cahill's estimate of what vibrations alone would carry in the same solid fully disordered, at high temperature, and isn't the crystal's.", "An elastically stable crystal can still have unstable vibrations.", "The values leave out spin–orbit coupling.", "The remaining notes are on the crystal's structure and ground state.", "With spin–orbit coupling a gap in r²SCAN is usually too narrow, so it needn't be nearer the real one than the gap without."], "caution": "The crystal's structure or ground state is in some doubt; see the notes after the results.", "values": {"bulk_modulus_GPa": 56.9, "shear_modulus_GPa": 38.4, "young_modulus_GPa": 94.0, "poisson_ratio": 0.22, "elastically_stable": true, "elastic_constants_GPa": {"C11": 109, "C12": 31.7, "C13": 30.2, "C33": 110, "C44": 37.7, "C14": -2.7}, "density_g_per_cm3": 4.53, "hydrostatic_bulk_modulus_GPa": 56.9, "bulk_modulus_bounds_GPa": [56.9, 56.9], "shear_modulus_bounds_GPa": [38.4, 38.5], "universal_anisotropy_index": 0.01, "bulk_over_shear_modulus": 1.48, "young_moduli_along_x_y_z_GPa": [94.6, 94.6, 97.3], "linear_compressibilities_along_x_y_z_per_TPa": [5.87, 5.87, 5.85], "longitudinal_sound_speed_km_per_s": 4.88, "transverse_sound_speed_km_per_s": 2.91, "mean_sound_speed_km_per_s": 3.22, "debye_temperature_K": 336, "minimum_lattice_thermal_conductivity_W_per_m_K": 0.73}, "structure": {"cell": {"a": 4.042, "c": 19.822}, "sites": [["Mg", "6c", 0, 0, 0.2445], ["Te", "3a", 0, 0, 0], ["Se", "3b", 0, 0, 0.5]], "relaxed_in": "r²SCAN", "starting_structure": "a calculated one from the Alexandria database"}, "ground_state": {"method": "r²SCAN", "program": "dft", "energy_above_hull_meV_per_atom": 76, "magnetic_order": "none"}, "notes_on_the_results": {"notes": ["The remaining notes are on the crystal's structure and ground state.", "Another structure of this formula, one from Alexandria in space group I-42d, lies 62 meV per atom below the crystal.", "Without spin–orbit coupling, a narrow gap in r²SCAN of a compound of Sb, Te, Hg or Tl can be too wide as well as too narrow."]}, "run_times": {"this_property": ["r²SCAN relaxation in a fixed cell for the elastic constants, 4 runs (4 atoms, 196 k-points, 3 steps): 11 to 12 s each on 4 vCPUs (Intel Xeon), summing to 47 s."]}}